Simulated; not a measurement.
{"fragment": "HCl", "formula": "HCl", "face": "η₂-CuAl(001)", "about": "Part of a network of reactions for the thermal atomic layer deposition of CuAl on itself. The slab was cut from the crystal at rev-vdW-DF2's lattice (a = 12.064, b = 4.085, c = 6.914 Å), and is 11.3 Å thick, with its lowest 70% of atoms held and Al and Cu outermost. That cell is monoclinic, with β = 124.9°. In rev-vdW-DF2 it had the lowest surface energy of 43 endings of 6 low-index faces that aren't polar, each in its smallest cell, at chemical potentials midway between those of the film's equilibria with its two neighbouring solids. In rev-vdW-DF2's tests of this slab with Cl, CO and an adatom, a finer k-mesh than the energies' moved an energy of adsorption by up to 0.02 eV (1.6%), a wider cell (where the site was the same) by 0.01 eV (1.1%), and more held layers by 0.05 eV (3.6%), where the percentages are of those energies' mean size. The film is taken to be this form of the crystal, though it may grow in another, or be amorphous.", "method": "Plane-wave PAW DFT. rev-vdW-DF2 made the structures and vibrations, from starts that learned potentials proposed, and r²SCAN+rVV10, optB88-vdW and RPBE are single points on those structures. optB88-vdW is close kin to rev-vdW-DF2, so their agreement shows little, and RPBE has no dispersion, so it binds large fragments too weakly. A star marks what is adsorbed. Each fragment is alone in its cell on a clean face, where a film that grows is crowded and rough. Energies are electronic, with no zero-point energy unless they say so. The slab is Al60Cu55, with its lowest 80 atoms held, in a cell of 1.23 nm² by 27.5 Å, with a dipole correction. Its k-mesh is 2×2 shifted for structures and 3×3 shifted for energies, which are extrapolated from a Gaussian smearing of 0.2 eV. Each energy had a search for lower electronic states. rev-vdW-DF2's also tested for a magnet, and the other methods have spin only where it found one. Free molecules and solids were relaxed in rev-vdW-DF2 too, in cells and meshes of their own, and each method has one cutoff for them and the slab. Atoms count as bonded within 1.22 times the sum of their covalent radii plus 0.1 Å, and hollows of different stacking aren't told apart. Wavenumbers are with the slab held still, so by the reduced mass the stretch of a bond to one of its atoms is too low, by up to about half where that atom is much the lighter.", "search": "The learned potential PET-MAD relaxed 32 starts, which were made by docking it at random sites. It then tried 16 changes to the lowest. Another learned potential relaxed 48 more starts. DFT relaxed 5 of the proposed structures.", "known_errors": ["Against 9 binding energies of H, O and small molecules on Ru, Rh and Ir, derived from measurements, the mean absolute error was 0.33 eV (29% of the mean size) in rev-vdW-DF2, 0.49 (43%) in r²SCAN+rVV10, 0.33 (29%) in optB88-vdW and 0.29 (25%) in RPBE. In rev-vdW-DF2, all of them were too strong. RPBE's error is mostly that of NH₃ and two alkanes, which it binds too weakly or not at all. In rev-vdW-DF2, 7 differences between them of over 0.2 eV (0.61 on average) were 25% off, and 100% had the right sign. So rev-vdW-DF2 missed our pass mark (0.2 eV and 25%, with differences under 50% off and 85% right in sign). Trends between faces are barely tested. No measured case had a halogen, a precursor or a large ligand, or was on Mo or a compound.", "A random 75 early fragments were searched again, about three times as hard and from another seed. In rev-vdW-DF2 that found a state over 0.1 eV lower (3% of a mean formation energy) in 6 of them, by at most 0.8 eV. The larger ones among them had had about 50 to 65 starts on PET-MAD, where later ones have 112."], "first_starts_that_became_something_else_on_PET-MAD": {"Cl* + H*": 11}, "adsorption_energy_eV": {"reaction": "HCl(g) → HCl*", "rev-vdW-DF2": -0.33, "r²SCAN+rVV10": -0.34, "optB88-vdW": -0.35, "RPBE": 0.02, "range": "0.37 eV, 142% of their mean size (0.02 eV without RPBE)", "signs": "too near zero to tell"}, "desorption": {"about": "Whole, by detailed balance with an ideal gas, assuming that every collision sticks with no barrier, on 15 sites a nm². It may react sooner. The adsorbate's atoms vibrate harmonically on a rigid slab, with imaginary modes and those under 50 cm⁻¹ raised to that, which understates the entropy of what is loosely bound.", "°C": [200, 300, 400], "rev-vdW-DF2_zero_point_change_on_adsorbing_eV": 0.0, "free_energy_of_adsorption_at_10_Pa_eV": {"rev-vdW-DF2": [0.65, 0.85, 1.05], "r²SCAN+rVV10": [0.63, 0.83, 1.03], "optB88-vdW": [0.63, 0.83, 1.03]}, "log10_rate_constant_per_s": {"rev-vdW-DF2": [11.0, 11.5, 11.9], "r²SCAN+rVV10": [10.8, 11.4, 11.8], "optB88-vdW": [10.8, 11.4, 11.8], "range": [0.2, 0.1, 0.1]}, "unbound_at_this_structure_or_too_weakly_bound_for_a_rate_in": ["RPBE"]}, "in_rev-vdW-DF2": {"bonded": "Cl to 1 Al", "bonds_to_the_slab_Å": {"Cl1–Al(s)": [2.72]}, "own_bonds_Å": {"Cl1–H2": 1.36}, "bader_charge_e": -0.17, "bader_charges_e": {"Cl1": -0.43, "H2": 0.26}, "work_function_eV": {"clean": 4.09, "with_it": 4.09}, "largest_move_of_a_slab_atom_Å": 0.17, "wavenumbers_cm-1": "57 68 79 246 483 1973", "poses_and_their_eV_above_it_on_the_structures_mesh": [["Cl to 1 Al", 0.0], ["Cl to 1 Al", 0.04]], "structure_Å": "Cl1 0.00 0.00 2.40; H2 -0.58 -0.97 1.65; Al(s) 0.60 1.03 -0.04"}, "run_times": ["a search for a fragment's poses with the learned potential PET-MAD (117 atoms): 145 s on 16 vCPUs (AMD EPYC).", "relaxations with a learned potential, and not DFT (117 atoms): 6 s on one shared H100.", "rev-vdW-DF2 relaxation of a slab, 6 runs (115 to 117 atoms): 75 to 287 s each on 16 vCPUs (AMD EPYC, Intel Xeon).", "rev-vdW-DF2 single point on a slab, with a search for lower electronic states, 3 runs (115 to 117 atoms): 61 to 696 s each on 16 vCPUs (AMD EPYC, Intel Xeon).", "r²SCAN+rVV10 single point on a slab, with a search for lower electronic states, 2 runs (115 to 117 atoms): 171 to 228 s each on 16 vCPUs (AMD EPYC).", "optB88-vdW single point on a slab, with a search for lower electronic states, 2 runs (115 to 117 atoms): 69 to 266 s each on 16 vCPUs (Intel Xeon).", "RPBE single point on a slab, with a search for lower electronic states, 2 runs (115 to 117 atoms): 43 to 60 s each on 16 vCPUs (AMD EPYC).", "rev-vdW-DF2 force constants of an adsorbate by finite differences in the DFT code (117 atoms): 334 s on 16 vCPUs (AMD EPYC)."]}